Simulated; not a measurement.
{"formula": "In6MoO12", "space_group": "R-3", "property": "point defect", "of": {"defect": "Mn on In's site"}, "method": {"name": "r²SCAN supercell at one k-point, searched from several starting structures in PBEsol, corrected for its size, and set against HSE06's band edges", "program": "VASP 6.6.1, with our DFT code for the band edges and the permittivity, our DFT code for the search for higher spins, and pydefect 0.10.1 for the correction", "known_error": "Twenty-nine levels of Ti to Cu, nearly all in tetrahedral semiconductors, were 0.2 eV from measured ones on average, but both in gaps of over 3.5 eV were 0.8 too high; formation energies were 0.5 eV off for Schottky and Frenkel pairs, nearly all in halides, and a like calculation of neutral oxygen vacancies was 0.8 eV off."}, "notes": ["Charges from +4 to 0 were calculated, in a supercell of 76 atoms whose images lie 9.5 Å apart. There, at one mean-value k-point, away from Γ, VASP relaxed 32 defect structures with PBEsol, and then, with r²SCAN, the best at each charge that the defect held. A relaxation stops, often at its first step in the second functional, once it is predicted to gain under 4 meV more in the first or 8 meV in the second, and that gain is counted. One that runs out of steps may have up to 50 meV left. The size correction (after Kumagai and Oba) uses a static permittivity of 21 to 99 by axis.", "Only the nearest neighbours are listed, so longer bonds may be left out. In such a compound of Mo, HSE06's gap may be too wide as well as too narrow, and the levels' depths err with it. The edges' error also passes into the formation energies of charged states, and of those with a shallow or localised carrier.", "The remaining notes are on the crystal's structure and ground state.", "The gap in r²SCAN is typically 20 to 30% too narrow, by our tests."], "caution": "Some of these results are doubtful; see the notes after them.", "values": {"host_band_gap_eV": 3.67, "stable_charges": null, "transition_levels": [{"charges": "+4/+2", "above_valence_band_eV": null, "below_conduction_band_eV": null}, {"charges": "+2/+1", "above_valence_band_eV": 1.28, "below_conduction_band_eV": 2.39}, {"charges": "+1/0", "above_valence_band_eV": 2.15, "below_conduction_band_eV": 1.52}], "formation_energy_with_fermi_level_at_valence_band_top_eV": {"+4": null, "+3": -4.18, "+2": -3.1, "+1": -1.82, "0": 0.33}, "formation_energy_with_fermi_level_in_mid_gap_eV": 0.02, "growth_for_these_energies": {"favours_the_defect": "most", "chemical_potentials_from_elements_at_0_K_eV": {"Mn": -2.81, "In": -2.16}, "in_equilibrium_with": ["the phases into which the crystal would decompose, in its place", "solid In₂O₃ from the Materials Project", "solid In₂Mo₃O₁₂ from the Materials Project", "solid Mn₂In₂O₇ from the Materials Project", "solid MnMoO₄ from the Materials Project"]}, "unpaired_electrons": {"+4": 2, "+2": 2, "+1": 3, "0": 4}, "capture_of_a_carrier": {"charge_before": 0, "captures": "hole", "zero_phonon_line_eV": 2.15, "relaxation_energy_eV": null, "mean_phonon_energy_meV": null, "huang_rhys_factor": null, "classical_barrier_to_nonradiative_capture_eV": null, "emission_peak_if_radiative_eV": null, "emission_width_at_300_K_eV": null}}, "structure": {"cell": {"a": 9.508, "c": 8.951}, "sites": [["In", "18f", 0.0336, 0.2497, 0.6445], ["Mo", "3a", 0, 0, 0], ["O", "18f", 0.0172, 0.1768, 0.8814], ["O", "18f", 0.0195, 0.2187, 0.3946]], "relaxed_in": "r²SCAN", "starting_structure": "a calculated one from the Alexandria database"}, "ground_state": {"method": "r²SCAN", "program": "our DFT code", "energy_above_hull_meV_per_atom": 32, "magnetic_order": "none"}, "notes_on_the_results": {"notes": ["Aligned by the mean electrostatic potential, HSE06's valence-band top lies 0.74 eV below r²SCAN's, and its conduction-band bottom 0.20 eV above r²SCAN's, whose gap is 2.73 eV with the supercell's settings. Unless it is said below, a deep level stays put while those edges move, so its depth changes by that edge's shift.", "At a charge of +4, with two unpaired electrons and 69% of the atoms' spin on one Mn and one O, it has 5 O at 1.63 to 2.29 Å, where In had 6 O at 2.07 to 2.29 Å (of which 1 O is now 3.20 Å away), and lies 0.5 Å off the site, and one O atom has moved 0.9 Å towards the defect's site. At a charge of +2, with two unpaired electrons and 89% of the atoms' spin on one Mn, it has 5 O at 1.72 to 2.15 Å, where In had 6 O at 2.07 to 2.29 Å (of which 1 O is now 3.06 Å away), and lies 0.4 Å off the site. At a charge of +1, with three unpaired electrons and 94% of the atoms' spin on one Mn, it has 5 O at 1.80 to 2.04 Å, where In had 6 O at 2.07 to 2.29 Å (of which 1 O is now 2.99 Å away), and lies 0.4 Å off the site. At a charge of 0, with four unpaired electrons and 94% of the atoms' spin on one Mn, it has 5 O at 1.91 to 2.10 Å, where In had 6 O at 2.07 to 2.29 Å (of which 1 O is now 2.87 Å away), and lies 0.3 Å off the site.", "These energies put the crystal 32 meV per atom above its competing phases of other formulas, so it is taken as level with them, which narrows the chemical potentials' range or fixes them.", "Where a closed shell's last filled and first empty orbitals lay close in energy and were at least partly localised, our DFT code relaxed it in r²SCAN both without spin and as a triplet. For the charge of +4, where they lay 0.38 eV apart, the triplet was then relaxed in VASP too, and there it lies 0.24 eV lower than the closed shell, and so takes its place. The same test on that triplet gave a quintet, which puts a hole into the valence band, and so isn't counted as a state of the defect; its total energy is 0.41 eV higher than the triplet's. No state with opposed spins and no net moment was sought.", "At a charge of 0 the defect can capture a hole from the valence-band top, which frees 2.15 eV. The energy that the atoms then give to phonons is uncertain, since before they move the captured carrier may lie partly in a band, so it isn't given, and nor is what follows from it. Any error in HSE06's gap passes into these energies. Transitions within Mn's own d or f shells weren't calculated. The hole is taken from its band's edge, though by this method it first traps itself in this crystal, by 0.85 eV, which would lower the zero-phonon line by as much.", "Where Mn has a partly filled d or f shell, its levels are less sure, since r²SCAN misplaces such a shell. No run was made at a negative charge, since the search stops where PBEsol shows no level of the defect's own for more electrons, so such a state isn't ruled out.", "This method gives each carrier all of its band edge's move from r²SCAN to HSE06, or none of it, though a carrier may really take a part. Carriers that several atoms near the defect share are given none, which may leave the calculated state too low at a charge of +4, +3 and +2. So the energy at a charge of +4 turns on that, and isn't settled. That leaves the list of stable charges and the level (+4/+2) unsettled.", "These numbers aren't settled, and are only for information. The charges that came out stable are +4, +2, +1 and 0.", "O₂ is taken as no richer than at 1000 K and 1 bar, and all else is at 0 K. Elemental Mn is taken as antiferromagnetic, body-centred cubic δ-Mn. That came out below α-Mn, the real form at room temperature, in the collinear magnetic orders that we calculated. With the Fermi level near enough to the valence-band top its energy is below zero, so it would form until it had pushed the Fermi level back.", "At one or more charges, the potentials at the distant atoms, on which the correction for the supercell's size is aligned, disagree among themselves. So that correction is unusually uncertain there, and the values that it's likeliest to spoil aren't given."]}, "run_times": {"this_property": ["Our DFT code, r²SCAN single point (19 atoms, 54 k-points): 9 s on 4 vCPUs (Intel Xeon 6975P-C).", "Our DFT code, HSE06 single point with band energies (19 atoms, 54 k-points, bands at 3 k-points): 57 s on 16 vCPUs (AMD EPYC).", "Our DFT code, r²SCAN single point with band energies (19 atoms, 100 k-points, bands at 4 k-points): 5 s on 16 vCPUs (Intel Xeon).", "Our DFT code, r²SCAN DFPT Γ-point phonons, permittivity and Born charges with their ground state (19 atoms, 81 k-points, further k-points of its own for the field's response): 62 s on 16 vCPUs (AMD EPYC).", "Our DFT code, r²SCAN DFPT Γ-point phonons with their ground state (19 atoms, 275 k-points): 84 s on 16 vCPUs (AMD EPYC).", "pydefect, finite-size charge corrections, 34 runs: 2 to 3 s each on 4 vCPUs, summing to 86 s.", "Our DFT code, r²SCAN relaxation of a supercell's atoms, to compare its spins, 4 runs (76 atoms, 1 k-point): from 2.1 min (6 steps) to 11 min (spin-polarised, 13 steps) on 4 vCPUs (Intel Xeon), summing to 20 min.", "Its runs, timed or not, include those on the perfect crystal, and any on an element, but not those behind its hull of competing phases."]}}